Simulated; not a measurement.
{"formula": "YAu6Al", "space_group": "C2/m", "property": "Mössbauer parameters", "of": {"nucleus": "197Au"}, "method": {"name": "r²SCAN", "program": "dft", "known_error": "Those of linear gold(I) were 11 to 38% too small, and those of square-planar gold(III) up to 1.9 mm/s off, most of all where the measured one is near zero."}, "notes": ["Spin–orbit coupling is left out, which can move the gradients at and beside Au. In our tests it moved some heavy elements' by next to nothing, and Bi's in Bi₂Se₃ by over half."], "values": {"sites": {"Au1": {"isomer_shift_mm_per_s": null, "quadrupole_splitting_mm_per_s": 1.26, "Vzz_1e21_V_per_m2": 11.7, "asymmetry": 0.28, "Vzz_axis": "at 75° to its shortest bond (to Al)"}, "Au2": {"isomer_shift_mm_per_s": null, "quadrupole_splitting_mm_per_s": 0.51, "Vzz_1e21_V_per_m2": 4.62, "asymmetry": 0.46, "Vzz_axis": "at 82° to its shortest bond (to Al)"}, "Au3": {"isomer_shift_mm_per_s": null, "quadrupole_splitting_mm_per_s": 0.91, "Vzz_1e21_V_per_m2": 8.22, "asymmetry": 0.53, "Vzz_axis": "along c"}}}, "structure": {"cell": {"a": 9.325, "b": 4.356, "c": 7.875, "beta": 113.73}, "sites": [["Y", "2a", 0, 0, 0], ["Au", "4i", 0.2216, 0, 0.3808], ["Au", "4i", 0.2535, 0, 0.8579], ["Au", "4i", 0.4812, 0, 0.2723], ["Al", "2c", 0, 0, 0.5]], "relaxed_in": "r²SCAN", "starting_structure": "a calculated one from the Alexandria database"}, "ground_state": {"method": "r²SCAN", "program": "dft", "energy_above_hull_meV_per_atom": 58, "magnetic_order": "none"}, "notes_on_the_results": {"notes": ["The parameters are for atoms at rest. Velocities are for the γ ray of 77.3 keV. The splitting has the sign of eQVzz, for the ground level's tabulated quadrupole moment Q of +547 mb (Stone, IAEA, INDC(NDS)-0833, 2021). A site's number counts its element's sites in the structure's order.", "At Au1 the isomer shift comes out as +1.61 mm/s.", "At Au2 the isomer shift comes out as +2.45 mm/s.", "At Au3 the isomer shift comes out as +1.44 mm/s.", "By Löwdin's projections in the DFT code, Au1's d orbitals hold 9.68 electrons, and dxy + dx²−y² − (dxz + dyz)/2 − dz² is +0.01, with z along the axis of Vzz; Au2's d orbitals hold 9.67 electrons, and dxy + dx²−y² − (dxz + dyz)/2 − dz² is 0.00, with z along the axis of Vzz; Au3's d orbitals hold 9.69 electrons, and dxy + dx²−y² − (dxz + dyz)/2 − dz² is 0.00, with z along the axis of Vzz. These counts move charge from anions to cations, so they compare only between sites with like neighbours, and to about 0.03 electron. A positive imbalance makes Vzz more positive, but uneven p orbitals, which aren't counted, often outweigh it.", "The isomer shift is against a source in Pt, from the density at the nucleus by a straight line that is fitted to the measured shifts of 12 sites. It misses those by nearly a fifth of their range, so the shift isn't given as a value."]}, "run_times": {"this_property": ["r²SCAN single point with electric field gradients (8 atoms, 2,880 k-points): 63 s on 16 vCPUs (Intel Xeon).", "r²SCAN single point with electric field gradients on a coarser k-mesh as a check (8 atoms, 1,536 k-points): 3.3 min on 4 vCPUs (Intel Xeon).", "r²SCAN single point (8 atoms, 726 k-points): 15 s on 16 vCPUs (AMD EPYC).", "Together these used 34 vCPU-minutes."]}}